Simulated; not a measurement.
{"material": "amorphous SrO on SiGe", "family": "amorphous insulators on silicon, germanium and other cubic channels", "design": {"channel": "SiGe", "host": "Sr", "guest": null, "share": 0.3, "nitrogen": 0}, "what": "one periodic stack of amorphous SrO and SiGe(001), with two interfaces", "formula": "Sr58Ge44O74Si44", "method": "A stack is periodic, with two abrupt interfaces on SiGe(001), and has no native oxide, interlayer, hydrogen or fixed charge. The insulator has just enough extra anions to take the electrons of the faces' cut bonds. The channel is an unstrained, ordered cell of eight atoms, and not a random alloy. The insulator was melted and quenched between the faces by the learned potential PET-MAD, with every mass set to 25 u, under restraints that keep the channel whole, its back bonds free of anions, the anions apart and the film unpolarised. Then r²SCAN relaxed it for up to about eight steps at one k-point, with the channel's inner planes held, and lined up the two sides by the potentials at their atoms. The insulator's edges are medians over 6 cells of the glass alone, which PET-MAD quenched and r²SCAN relaxed. They are from PBE0 with 1/ε∞ of exact exchange, in one snapshot of PET-MAD's zero-point and 300 K vibrations. The channel's edges are HSE06's at r²SCAN's lattice, with the valence edge raised as spin–orbit coupling raises r²SCAN's. The code is our DFT code, but for the channel's lattice and spin–orbit shift and the glass's ε∞, which are VASP's.", "check_against_measurements": {"summary": "This method failed its check, against internal photoemission from one group on 12 channels and photoemission from seven groups on silicon. Between channels, a change in the insulator's conduction edge over the channel's valence edge was 0.68 eV off (root mean square), where 0.5 was allowed and predicting no change gives 0.70. A change of insulator was 0.69 eV off for electrons, against 0.64, and 0.87 for holes, against 0.92. Without silica, both were about twice as far off as predicting no change. Against internal photoemission, the conduction edges of insulators other than silica lay 0.5 eV too low on silicon, on average, and 0.5 eV too high on germanium. Barriers for holes were 0.7 eV too high on average, and Al₂O₃'s and HfO₂'s on silicon 0.9 to 2.3 eV too high. Nine of the alloy channels weren't compared, SiGe among them. The channel's gap, which the barrier for electrons subtracts, is unchecked, as are the density, the permittivity and the bonds.", "properties": {}}, "caveats": ["The potential feels no long-range field, and it sets where the ions near the interface end up, and so the interface's dipole. Melting eight pairs again in r²SCAN moved their mean barriers by up to 0.7 eV, and the standard errors leave that out.", "A stack has a gap if r²SCAN gives it over 0.3 eV at its one k-point. The others are averaged in, and the mean is unsound if they are the majority.", "By our own rule, a cell is partly crystallised if its cations' strongest Bragg peak is over half a perfect crystal's. Glassy ones have 0.15 to 0.4 of it, and some lie between.", "The hybrid's gaps of these glasses can miss those of real films by about 2 eV either way. Silica's is 9.9 eV against a measured 8.9 (Afanas'ev and Stesmans, 2000)."], "this_stack": {"electron_barrier_ev": 1.104, "hole_barrier_ev": 2.141, "r2scan_gap_at_one_k_point_ev": 1.113}, "mean_of_all_stacks": {"electron_barrier_ev": 1.232, "hole_barrier_ev": 2.012, "percent_with_a_gap": 100.0}, "partly_crystallised": false, "strongest_bragg_peak_of_the_cations": 0.318, "mean_atom_of_the_channel_faces": {"bonds_to_insulator_anions": 2.062, "bonds_to_insulator_cations": 0.0, "bonds_along_the_face": 0.0, "share_with_under_four_bonds": 0.062}, "largest_force_left_ev_angstrom": 0.174, "quench_ps": 13.8, "structure_from_learned_potential": {"lattice_angstrom": [[11.106, 0.0, 0.0], [0.0, 11.106, 0.0], [0.0, 0.0, 36.406]], "sites_fractional": [["Si", 0.9863, 0.9819, 0.3824], ["Ge", 0.2676, 0.2739, 0.3823], ["Si", 0.9876, 0.4966, 0.381], ["Ge", 0.2759, 0.771, 0.3847], ["Si", 0.4803, 0.9894, 0.3813], ["Ge", 0.7809, 0.2756, 0.3855], ["Si", 0.4979, 0.4742, 0.3803], ["Ge", 0.761, 0.7754, 0.3805], ["Si", 0.1239, 0.3845, 0.3445], ["Ge", 0.3771, 0.1284, 0.3434], ["Si", 0.1227, 0.8715, 0.345], ["Ge", 0.3908, 0.6275, 0.3461], ["Si", 0.6303, 0.3687, 0.3427], ["Ge", 0.8867, 0.1291, 0.3458], ["Si", 0.6183, 0.8836, 0.3432], ["Ge", 0.8763, 0.6287, 0.343], ["Si", 0.0081, 0.2531, 0.3061], ["Ge", 0.2451, 0.0015, 0.3063], ["Si", 0.0047, 0.7496, 0.3053], ["Ge", 0.252, 0.5078, 0.3067], ["Si", 0.505, 0.2478, 0.305], ["Ge", 0.7494, 0.0074, 0.3065], ["Si", 0.5067, 0.7514, 0.3054], ["Ge", 0.7472, 0.5025, 0.3052], ["Si", 0.1223, 0.125, 0.2669], ["Ge", 0.3778, 0.375, 0.2669], ["Si", 0.1223, 0.625, 0.2669], ["Ge", 0.3778, 0.875, 0.2669], ["Si", 0.6223, 0.125, 0.2669], ["Ge", 0.8778, 0.375, 0.2669], ["Si", 0.6223, 0.625, 0.2669], ["Ge", 0.8778, 0.875, 0.2669], ["Si", 0.0027, 0.0, 0.2288], ["Ge", 0.2472, 0.25, 0.2288], ["Si", 0.0027, 0.5, 0.2288], ["Ge", 0.2472, 0.75, 0.2288], ["Si", 0.5027, 0.0, 0.2288], ["Ge", 0.7472, 0.25, 0.2288], ["Si", 0.5027, 0.5, 0.2288], ["Ge", 0.7472, 0.75, 0.2288], ["Si", 0.1223, 0.375, 0.1907], ["Ge", 0.3778, 0.125, 0.1907], ["Si", 0.1223, 0.875, 0.1907], ["Ge", 0.3778, 0.625, 0.1907], ["Si", 0.6223, 0.375, 0.1907], ["Ge", 0.8778, 0.125, 0.1907], ["Si", 0.6223, 0.875, 0.1907], ["Ge", 0.8778, 0.625, 0.1907], ["Si", 0.0027, 0.25, 0.1525], ["Ge", 0.2472, 0.0, 0.1525], ["Si", 0.0027, 0.75, 0.1525], ["Ge", 0.2472, 0.5, 0.1525], ["Si", 0.5027, 0.25, 0.1525], ["Ge", 0.7472, 0.0, 0.1525], ["Si", 0.5027, 0.75, 0.1525], ["Ge", 0.7472, 0.5, 0.1525], ["Si", 0.1223, 0.125, 0.1144], ["Ge", 0.3778, 0.375, 0.1144], ["Si", 0.1223, 0.625, 0.1144], ["Ge", 0.3778, 0.875, 0.1144], ["Si", 0.6223, 0.125, 0.1144], ["Ge", 0.8778, 0.375, 0.1144], ["Si", 0.6223, 0.625, 0.1144], ["Ge", 0.8778, 0.875, 0.1144], ["Si", 0.9982, 0.006, 0.0767], ["Ge", 0.2418, 0.2521, 0.0749], ["Si", 0.0061, 0.4957, 0.074], ["Ge", 0.2495, 0.7504, 0.0755], ["Si", 0.5066, 0.998, 0.0754], ["Ge", 0.7528, 0.2434, 0.0758], ["Si", 0.5059, 0.5015, 0.0772], ["Ge", 0.7507, 0.7503, 0.0759], ["Si", 0.1076, 0.36, 0.0314], ["Ge", 0.3861, 0.1328, 0.0395], ["Si", 0.1204, 0.8813, 0.0398], ["Ge", 0.3939, 0.634, 0.0386], ["Si", 0.6288, 0.3773, 0.0402], ["Ge", 0.9036, 0.1491, 0.0357], ["Si", 0.6331, 0.879, 0.0363], ["Ge", 0.8919, 0.6348, 0.0376], ["Si", 0.0617, 0.2432, 0.9707], ["Ge", 0.2389, 0.0201, 0.004], ["Si", 0.9894, 0.7846, 0.9983], ["Ge", 0.2686, 0.4875, 0.0071], ["Si", 0.4889, 0.2799, 0.0022], ["Ge", 0.7811, 0.003, 0.0001], ["Si", 0.5422, 0.7307, 0.9976], ["Ge", 0.7486, 0.5158, 0.0034], ["O", 0.029, 0.5752, 0.4155], ["Sr", 0.4155, 0.5742, 0.8505], ["Sr", 0.8608, 0.5394, 0.5402], ["Sr", 0.5464, 0.0144, 0.5343], ["Sr", 0.1907, 0.2591, 0.6554], ["O", 0.5219, 0.4444, 0.6102], ["O", 0.4248, 0.8366, 0.7322], ["O", 0.9574, 0.9096, 0.5875], ["Sr", 0.6961, 0.0183, 0.8787], ["O", 0.5154, 0.2102, 0.5013], ["O", 0.3067, 0.9679, 0.9634], ["O", 0.5606, 0.7836, 0.6524], ["Sr", 0.3592, 0.8917, 0.8626], ["Sr", 0.0601, 0.7478, 0.8702], ["Sr", 0.3288, 0.3217, 0.5072], ["O", 0.0523, 0.022, 0.4201], ["O", 0.6756, 0.4956, 0.5027], ["Sr", 0.7485, 0.6576, 0.9167], ["Sr", 0.6604, 0.5853, 0.6439], ["O", 0.1339, 0.3184, 0.9395], ["O", 0.3678, 0.2886, 0.732], ["O", 0.0722, 0.8476, 0.81], ["Sr", 0.2429, 0.0268, 0.4596], ["O", 0.8847, 0.8807, 0.9856], ["Sr", 0.6564, 0.8674, 0.7082], ["Sr", 0.0587, 0.3238, 0.5525], ["O", 0.9361, 0.204, 0.9528], ["Sr", 0.8393, 0.1094, 0.5813], ["O", 0.0481, 0.7449, 0.9593], ["O", 0.1304, 0.892, 0.4995], ["O", 0.0365, 0.3797, 0.7089], ["Sr", 0.7212, 0.8678, 0.6135], ["Sr", 0.0308, 0.9723, 0.6521], ["O", 0.4941, 0.784, 0.9595], ["O", 0.5692, 0.5016, 0.4177], ["Sr", 0.7329, 0.2828, 0.5078], ["O", 0.8109, 0.9757, 0.6665], ["O", 0.411, 0.1787, 0.6542], ["Sr", 0.9038, 0.3792, 0.6294], ["Sr", 0.4249, 0.4454, 0.9288], ["O", 0.8341, 0.3199, 0.5658], ["Sr", 0.7084, 0.4413, 0.8402], ["O", 0.1356, 0.1172, 0.9781], ["O", 0.0489, 0.5218, 0.5814], ["Sr", 0.2798, 0.5188, 0.5947], ["O", 0.8094, 0.4764, 0.96], ["Sr", 0.0288, 0.5218, 0.9478], ["O", 0.9693, 0.5448, 0.8859], ["Sr", 0.0357, 0.7943, 0.4426], ["O", 0.7802, 0.3465, 0.7754], ["Sr", 0.5195, 0.0068, 0.9571], ["Sr", 0.1624, 0.0567, 0.5571], ["O", 0.328, 0.3374, 0.8803], ["Sr", 0.4679, 0.235, 0.5933], ["O", 0.543, 0.0546, 0.4156], ["Sr", 0.463, 0.2227, 0.8437], ["O", 0.589, 0.5198, 0.7089], ["O", 0.7265, 0.2445, 0.8698], ["Sr", 0.8515, 0.2004, 0.8153], ["Sr", 0.8467, 0.8378, 0.8091], ["O", 0.7378, 0.0394, 0.9536], ["O", 0.5352, 0.2401, 0.9618], ["Sr", 0.9256, 0.8651, 0.5246], ["O", 0.1786, 0.7775, 0.6516], ["Sr", 0.1478, 0.0552, 0.8215], ["Sr", 0.1098, 0.3738, 0.8698], ["Sr", 0.3172, 0.7868, 0.5238], ["O", 0.7799, 0.2973, 0.6784], ["Sr", 0.6713, 0.9333, 0.4573], ["O", 0.15, 0.9994, 0.8867], ["O", 0.263, 0.4798, 0.6587], ["Sr", 0.9351, 0.1956, 0.7152], ["Sr", 0.1022, 0.5786, 0.6888], ["O", 0.5033, 0.8437, 0.4898], ["Sr", 0.9877, 0.6983, 0.6131], ["O", 0.1541, 0.1791, 0.5022], ["O", 0.8939, 0.3925, 0.3974], ["O", 0.5218, 0.4245, 0.8091], ["O", 0.2464, 0.5999, 0.7408], ["Sr", 0.5607, 0.5792, 0.5566], ["Sr", 0.7434, 0.2761, 0.9357], ["O", 0.5922, 0.5388, 0.8901], ["O", 0.3628, 0.0478, 0.8128], ["Sr", 0.5309, 0.2607, 0.4376], ["Sr", 0.3668, 0.6915, 0.6872], ["O", 0.6311, 0.064, 0.5962], ["Sr", 0.813, 0.4725, 0.719], ["O", 0.0685, 0.2565, 0.8166], ["O", 0.7011, 0.7643, 0.7661], ["O", 0.7494, 0.2445, 0.4323], ["O", 0.2464, 0.7294, 0.4306], ["O", 0.2491, 0.5473, 0.9625], ["O", 0.8778, 0.8877, 0.3966], ["Sr", 0.795, 0.5444, 0.4503], ["Sr", 0.2558, 0.782, 0.7741], ["Sr", 0.4679, 0.6518, 0.4574], ["O", 0.709, 0.7396, 0.4248], ["O", 0.8485, 0.8449, 0.8846], ["O", 0.4811, 0.0463, 0.8937], ["O", 0.1246, 0.1011, 0.6972], ["Sr", 0.4454, 0.3894, 0.6765], ["O", 0.9685, 0.3986, 0.491], ["Sr", 0.5762, 0.298, 0.7535], ["O", 0.0368, 0.1839, 0.6111], ["Sr", 0.3793, 0.8629, 0.6168], ["Sr", 0.0179, 0.2339, 0.4528], ["O", 0.7727, 0.0238, 0.5135], ["Sr", 0.2741, 0.7556, 0.948], ["Sr", 0.5344, 0.6292, 0.765], ["O", 0.6413, 0.6281, 0.9851], ["O", 0.328, 0.5494, 0.4993], ["O", 0.3817, 0.3758, 0.9923], ["O", 0.5821, 0.077, 0.7279], ["Sr", 0.6482, 0.1315, 0.6651], ["O", 0.4314, 0.7528, 0.8149], ["O", 0.3909, 0.6978, 0.5779], ["Sr", 0.5422, 0.9416, 0.7841], ["O", 0.7531, 0.6692, 0.5843], ["O", 0.3508, 0.9751, 0.5619], ["O", 0.2776, 0.3083, 0.5697], ["Sr", 0.9694, 0.9824, 0.9274], ["O", 0.2693, 0.6983, 0.886], ["Sr", 0.3585, 0.081, 0.7143], ["Sr", 0.1997, 0.3835, 0.7554], ["O", 0.2377, 0.2338, 0.4281], ["Sr", 0.1169, 0.5518, 0.4775], ["O", 0.735, 0.0155, 0.8154], ["O", 0.3905, 0.3797, 0.393], ["O", 0.3748, 0.8987, 0.3969], ["O", 0.9338, 0.68, 0.4888], ["Sr", 0.2748, 0.1419, 0.918], ["O", 0.8856, 0.5809, 0.6619]]}, "structure_after_r2scan": {"lattice_angstrom": [[11.106, 0.0, 0.0], [0.0, 11.106, 0.0], [0.0, 0.0, 36.406]], "sites_fractional": [["Si", 0.9812, 0.9793, 0.3798], ["Ge", 0.2681, 0.2683, 0.3811], ["Si", 0.9871, 0.4893, 0.3817], ["Ge", 0.2663, 0.7764, 0.3844], ["Si", 0.481, 0.9833, 0.3798], ["Ge", 0.7696, 0.2742, 0.383], ["Si", 0.4919, 0.4736, 0.38], ["Ge", 0.762, 0.7667, 0.3782], ["Si", 0.1233, 0.3795, 0.3446], ["Ge", 0.3806, 0.1278, 0.3424], ["Si", 0.1214, 0.8734, 0.343], ["Ge", 0.3838, 0.6285, 0.3475], ["Si", 0.6245, 0.3719, 0.3414], ["Ge", 0.8805, 0.1288, 0.3449], ["Si", 0.6169, 0.8757, 0.3423], ["Ge", 0.881, 0.6246, 0.3423], ["Si", 0.0052, 0.2515, 0.3057], ["Ge", 0.2465, 0.0016, 0.3053], ["Si", 0.0044, 0.7493, 0.3044], ["Ge", 0.2507, 0.5056, 0.3069], ["Si", 0.5044, 0.2484, 0.3039], ["Ge", 0.7469, 0.0037, 0.306], ["Si", 0.5018, 0.7474, 0.3051], ["Ge", 0.7479, 0.5017, 0.3046], ["Si", 0.1223, 0.125, 0.2669], ["Ge", 0.3778, 0.375, 0.2669], ["Si", 0.1223, 0.625, 0.2669], ["Ge", 0.3778, 0.875, 0.2669], ["Si", 0.6223, 0.125, 0.2669], ["Ge", 0.8778, 0.375, 0.2669], ["Si", 0.6223, 0.625, 0.2669], ["Ge", 0.8778, 0.875, 0.2669], ["Si", 0.0027, 0.0, 0.2288], ["Ge", 0.2472, 0.25, 0.2288], ["Si", 0.0027, 0.5, 0.2288], ["Ge", 0.2472, 0.75, 0.2288], ["Si", 0.5027, 0.0, 0.2288], ["Ge", 0.7472, 0.25, 0.2288], ["Si", 0.5027, 0.5, 0.2288], ["Ge", 0.7472, 0.75, 0.2288], ["Si", 0.1223, 0.375, 0.1907], ["Ge", 0.3778, 0.125, 0.1907], ["Si", 0.1223, 0.875, 0.1907], ["Ge", 0.3778, 0.625, 0.1907], ["Si", 0.6223, 0.375, 0.1907], ["Ge", 0.8778, 0.125, 0.1907], ["Si", 0.6223, 0.875, 0.1907], ["Ge", 0.8778, 0.625, 0.1907], ["Si", 0.0027, 0.25, 0.1525], ["Ge", 0.2472, 0.0, 0.1525], ["Si", 0.0027, 0.75, 0.1525], ["Ge", 0.2472, 0.5, 0.1525], ["Si", 0.5027, 0.25, 0.1525], ["Ge", 0.7472, 0.0, 0.1525], ["Si", 0.5027, 0.75, 0.1525], ["Ge", 0.7472, 0.5, 0.1525], ["Si", 0.1223, 0.125, 0.1144], ["Ge", 0.3778, 0.375, 0.1144], ["Si", 0.1223, 0.625, 0.1144], ["Ge", 0.3778, 0.875, 0.1144], ["Si", 0.6223, 0.125, 0.1144], ["Ge", 0.8778, 0.375, 0.1144], ["Si", 0.6223, 0.625, 0.1144], ["Ge", 0.8778, 0.875, 0.1144], ["Si", 0.9952, 0.007, 0.0769], ["Ge", 0.2402, 0.2524, 0.0753], ["Si", 0.0039, 0.4951, 0.0744], ["Ge", 0.2489, 0.7507, 0.0762], ["Si", 0.5033, 0.9987, 0.0759], ["Ge", 0.7509, 0.2446, 0.076], ["Si", 0.5035, 0.5022, 0.0775], ["Ge", 0.7488, 0.7507, 0.0763], ["Si", 0.1047, 0.3586, 0.032], ["Ge", 0.3803, 0.1305, 0.0396], ["Si", 0.1158, 0.8777, 0.0409], ["Ge", 0.3902, 0.6335, 0.0389], ["Si", 0.6229, 0.3746, 0.0406], ["Ge", 0.8987, 0.1487, 0.035], ["Si", 0.6257, 0.8757, 0.0369], ["Ge", 0.8855, 0.6305, 0.038], ["Si", 0.0567, 0.2391, 0.9715], ["Ge", 0.231, 0.0161, 0.005], ["Si", 0.9822, 0.7816, 1.0], ["Ge", 0.2633, 0.4874, 0.0087], ["Si", 0.481, 0.2784, 0.0026], ["Ge", 0.7726, 0.9999, 0.0022], ["Si", 0.5348, 0.7284, 0.9976], ["Ge", 0.7393, 0.5134, 0.0038], ["O", 0.0268, 0.5542, 0.4191], ["Sr", 0.3907, 0.5535, 0.8496], ["Sr", 0.8269, 0.5187, 0.5388], ["Sr", 0.5277, 0.9958, 0.5317], ["Sr", 0.1874, 0.2205, 0.6366], ["O", 0.5037, 0.4289, 0.6126], ["O", 0.379, 0.8424, 0.7294], ["O", 0.9186, 0.8754, 0.5873], ["Sr", 0.6734, 0.9997, 0.8797], ["O", 0.5024, 0.1909, 0.4985], ["O", 0.2971, 0.9616, 0.9647], ["O", 0.5339, 0.7552, 0.6531], ["Sr", 0.3458, 0.8669, 0.8628], ["Sr", 0.0405, 0.7346, 0.8709], ["Sr", 0.3126, 0.2961, 0.5058], ["O", 0.0392, 0.0181, 0.4187], ["O", 0.6423, 0.4847, 0.5008], ["Sr", 0.7365, 0.6344, 0.9144], ["Sr", 0.6458, 0.5581, 0.6484], ["O", 0.1349, 0.314, 0.9414], ["O", 0.3441, 0.2689, 0.7315], ["O", 0.0425, 0.8256, 0.8088], ["Sr", 0.2231, 0.9984, 0.4544], ["O", 0.8788, 0.8797, 0.9885], ["Sr", 0.6306, 0.8516, 0.7072], ["Sr", 0.0318, 0.3001, 0.5471], ["O", 0.9325, 0.2062, 0.9511], ["Sr", 0.8154, 0.0831, 0.5757], ["O", 0.0369, 0.7412, 0.9606], ["O", 0.1072, 0.8737, 0.4991], ["O", 0.0202, 0.3766, 0.7267], ["Sr", 0.6989, 0.8415, 0.6128], ["Sr", 0.0034, 0.9457, 0.6481], ["O", 0.4822, 0.7802, 0.9599], ["O", 0.5673, 0.4991, 0.4166], ["Sr", 0.7189, 0.2633, 0.5028], ["O", 0.7845, 0.9402, 0.6656], ["O", 0.4038, 0.1681, 0.6511], ["Sr", 0.8833, 0.3455, 0.6265], ["Sr", 0.393, 0.4284, 0.9275], ["O", 0.8079, 0.3003, 0.5633], ["Sr", 0.6753, 0.4189, 0.8381], ["O", 0.1251, 0.1103, 0.9792], ["O", 0.0386, 0.5156, 0.5643], ["Sr", 0.2549, 0.4992, 0.5876], ["O", 0.7977, 0.4677, 0.9609], ["Sr", 0.0177, 0.5167, 0.9501], ["O", 0.9445, 0.5355, 0.8891], ["Sr", 0.0052, 0.7731, 0.4402], ["O", 0.7457, 0.3309, 0.7794], ["Sr", 0.5083, 0.0025, 0.9587], ["Sr", 0.142, 0.0335, 0.55], ["O", 0.3018, 0.3156, 0.8784], ["Sr", 0.4673, 0.2234, 0.5919], ["O", 0.5483, 0.0374, 0.4151], ["Sr", 0.4426, 0.1987, 0.8443], ["O", 0.5763, 0.4705, 0.7096], ["O", 0.6991, 0.2235, 0.8698], ["Sr", 0.8202, 0.1741, 0.8149], ["Sr", 0.8131, 0.8141, 0.808], ["O", 0.7288, 0.0353, 0.9558], ["O", 0.5252, 0.2348, 0.9624], ["Sr", 0.9036, 0.8424, 0.5235], ["O", 0.1552, 0.761, 0.6464], ["Sr", 0.1234, 0.0268, 0.8248], ["Sr", 0.0801, 0.3549, 0.8728], ["Sr", 0.3003, 0.7662, 0.5197], ["O", 0.7965, 0.2595, 0.6789], ["Sr", 0.6579, 0.904, 0.4571], ["O", 0.1344, 0.9594, 0.8891], ["O", 0.2109, 0.4386, 0.6495], ["Sr", 0.9558, 0.18, 0.7161], ["Sr", 0.083, 0.5407, 0.6893], ["O", 0.4988, 0.8113, 0.4913], ["Sr", 0.9715, 0.6669, 0.6102], ["O", 0.1337, 0.167, 0.4978], ["O", 0.8876, 0.386, 0.3946], ["O", 0.4845, 0.4064, 0.8068], ["O", 0.2562, 0.5796, 0.7365], ["Sr", 0.5425, 0.5618, 0.5618], ["Sr", 0.7317, 0.2675, 0.9354], ["O", 0.5676, 0.5199, 0.8896], ["O", 0.3391, 0.0249, 0.8164], ["Sr", 0.5132, 0.2392, 0.4346], ["Sr", 0.334, 0.7002, 0.6844], ["O", 0.611, 0.04, 0.5944], ["Sr", 0.8018, 0.4353, 0.7221], ["O", 0.0307, 0.218, 0.8262], ["O", 0.6652, 0.7445, 0.7644], ["O", 0.7333, 0.2487, 0.4295], ["O", 0.2197, 0.7588, 0.4298], ["O", 0.2368, 0.5464, 0.9644], ["O", 0.8748, 0.8828, 0.3917], ["Sr", 0.7842, 0.5189, 0.4481], ["Sr", 0.2309, 0.7625, 0.7725], ["Sr", 0.4817, 0.6001, 0.4692], ["O", 0.7312, 0.7255, 0.4237], ["O", 0.8284, 0.831, 0.8858], ["O", 0.4584, 0.0287, 0.8954], ["O", 0.115, 0.086, 0.6854], ["Sr", 0.4024, 0.3781, 0.6763], ["O", 0.9306, 0.3765, 0.4886], ["Sr", 0.5516, 0.2772, 0.7516], ["O", 0.0143, 0.1535, 0.5999], ["Sr", 0.3599, 0.8468, 0.6122], ["Sr", 0.0128, 0.2299, 0.4468], ["O", 0.7546, 0.0059, 0.5117], ["Sr", 0.2611, 0.7517, 0.947], ["Sr", 0.5028, 0.5964, 0.7617], ["O", 0.637, 0.6288, 0.9853], ["O", 0.3046, 0.522, 0.5029], ["O", 0.3772, 0.3773, 0.9934], ["O", 0.5619, 0.0592, 0.7259], ["Sr", 0.6418, 0.1137, 0.6659], ["O", 0.4022, 0.7294, 0.8119], ["O", 0.3709, 0.6807, 0.5753], ["Sr", 0.5097, 0.9218, 0.782], ["O", 0.7332, 0.6367, 0.5875], ["O", 0.331, 0.9525, 0.5566], ["O", 0.2608, 0.2789, 0.5694], ["Sr", 0.9496, 0.9661, 0.9282], ["O", 0.2498, 0.6755, 0.8863], ["Sr", 0.3368, 0.0664, 0.7091], ["Sr", 0.2033, 0.3781, 0.7619], ["O", 0.2439, 0.216, 0.4261], ["Sr", 0.085, 0.5372, 0.4892], ["O", 0.6983, 0.9894, 0.8164], ["O", 0.385, 0.3793, 0.3932], ["O", 0.3671, 0.9031, 0.3945], ["O", 0.9054, 0.6605, 0.4889], ["Sr", 0.2549, 0.1186, 0.9165], ["O", 0.8788, 0.5385, 0.6596]]}, "definitions": "The barrier for holes is the channel's valence edge less the insulator's, and that for electrons is the insulator's conduction edge less the channel's. By our own rule, the glass's valence edge passes over one filled level for every 20 anions, which in oxides usually puts it 0.2 to 0.7 eV under the highest, and with nitrogen can put it further. Its conduction edge passes over up to as many empty levels that are spread over fewer than ten atoms.", "run_times": ["r²SCAN and HSE06 on the channel's crystal in our DFT code (8 atoms): 40 s on 16 vCPUs (AMD EPYC).", "melt, quench and vibrations of the glass with PET-MAD, 6 runs (100 atoms): 852 to 1,405 s each on 4 vCPUs (AMD EPYC, Intel Xeon).", "r²SCAN relaxation of the glass in our DFT code, 6 runs (100 atoms): 129 to 1,080 s each on 16 vCPUs (AMD EPYC, Intel Xeon).", "levels of the glass in our DFT code, once with HSE06 and twice with dielectric-dependent PBE0, 6 runs (100 atoms): 289 to 394 s each on 16 vCPUs (AMD EPYC, Intel Xeon).", "melt and quench of the insulator on the channel with PET-MAD, 10 runs (220 atoms): 510 to 1,125 s each on 16 vCPUs (AMD EPYC, Intel Xeon).", "r²SCAN relaxation of the stack in our DFT code, 10 runs (220 atoms): 192 to 528 s each on 16 vCPUs (AMD EPYC, Intel Xeon)."]}